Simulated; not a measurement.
{"formula": "CdB3O3(OH)5·H2O", "space_group": "P-1", "property": "band gap", "method": {"name": "HSE06, without phonons or spin–orbit coupling, but for the values that name the coupling", "program": "dft"}, "notes": ["HSE06's band edges were sought on its k-mesh, at points where the ground state's bands lie at or near their edges, and where its own levels pointed to a narrower gap. So a place that symmetry doesn't fix is usually taken from those bands, and is only rough.", "Coordinates of k are in the reciprocal axes of the conventional cell."], "structure": {"cell": {"a": 6.404, "b": 6.517, "c": 8.103, "alpha": 86.79, "beta": 89.78, "gamma": 77.15}, "sites": [["Cd", "2i", 0.2448, 0.4865, 0.1266], ["H", "2i", 0.0582, 0.3377, 0.3981], ["H", "2i", 0.061, 0.8578, 0.2846], ["H", "2i", 0.1521, 0.0385, 0.0864], ["H", "2i", 0.2228, 0.4614, 0.4717], ["H", "2i", 0.2629, 0.7663, 0.561], ["H", "2i", 0.3311, 0.0826, 0.3979], ["H", "2i", 0.368, 0.8254, 0.8435], ["B", "2i", 0.1712, 0.211, 0.8694], ["B", "2i", 0.305, 0.5446, 0.7629], ["B", "2i", 0.4915, 0.1799, 0.696], ["O", "2i", 0.0434, 0.8264, 0.1709], ["O", "2i", 0.1565, 0.4406, 0.8525], ["O", "2i", 0.1938, 0.6635, 0.6178], ["O", "2i", 0.21, 0.3524, 0.3952], ["O", "2i", 0.2164, 0.1527, 0.0429], ["O", "2i", 0.3314, 0.0932, 0.7589], ["O", "2i", 0.3411, 0.9311, 0.3925], ["O", "2i", 0.3899, 0.6755, 0.8778], ["O", "2i", 0.495, 0.3867, 0.7122]], "relaxed_in": "r²SCAN+rVV10", "starting_structure": "a guess, made by putting other elements into another crystal's structure, and relaxing or resizing it with learned potentials"}, "values": {"band_gap_eV": 6.39, "gap_type": "indirect", "valence_top_at": "near k = (−0.09, 0.33, 0.07)", "conduction_bottom_at": "Γ", "least_direct_gap_eV": 6.45, "least_direct_gap_at": "Γ", "band_gap_with_spin_orbit_eV": 6.39}, "ground_state": {"method": "r²SCAN+rVV10", "program": "dft", "energy_above_hull_meV_per_atom": 1, "band_gap_eV": 5.07, "magnetic_order": "none"}, "notes_on_the_results": {"notes": ["Spin–orbit coupling doesn't change the gap in r²SCAN on this structure, and so is taken not to change HSE06's."], "on_the_method": {"known_error": "In our tests on 19 crystals other than halides to which it gave over 6 eV, HSE06 missed the measured gap, mostly an edge of absorption, by 0.65 eV on average, and was usually too narrow."}}, "run_times": {"this_property": ["HSE06 single point with band energies (40 atoms, 18 k-points, bands at 7 k-points): 38 s on 16 vCPUs (Intel Xeon).", "r²SCAN single point, 2 runs (40 atoms): 9 s (32 k-points) and 40 s (140 k-points) on 16 vCPUs (Intel Xeon).", "r²SCAN single point with band energies, 2 runs (40 atoms, 32 k-points): 10 s (bands at 113 k-points) and 14 s (bands at 22 k-points) on 16 vCPUs.", "r²SCAN+SOC single point with band energies (40 atoms, 32 k-points, with a search for the band edges over many further k-points): 33 s on 16 vCPUs (Intel Xeon).", "Together these used 38 vCPU-minutes.", "Of these, the runs added for a study of the band edges with spin–orbit coupling (methods run: r²SCAN, r²SCAN+SOC) used 28 vCPU-minutes.", "A calculation may also rest on runs that weren't added for it."]}}